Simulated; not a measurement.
{"formula": "BaPdSb", "space_group": "P-6m2", "property": "optical response and colour of a metal", "method": {"name": "r²SCAN+rVV10", "program": "dft", "known_error": "In our tests on 21 metals, its reflectance near 633 nm missed the measured one by 4 percentage points in the median, but by 19 to 28 in copper, TiN and AuAl₂, and in an earlier test by 38 in VN."}, "notes": ["The spectrum is that of independent particles, without local fields or spin–orbit coupling. The free electrons' damping isn't calculated, but taken as 0.1 eV. The transitions between bands are smeared by 0.1 eV, and their lifetimes, which would smooth peaks and dips, are left out.", "The lowest plasmon is taken as the first energy at which ε₁ rises through zero with an ε₂ under 2, or under 5 if that zero is sharp. The strongest peak of energy loss can lie far higher."], "values": {"unscreened_plasma_energy_of_free_electrons_eV": 4.19, "least_unscreened_plasma_energy_over_polarisations_eV": 1.5, "polarisation_of_plasmon_and_onset": "across c", "lowest_plasmon_eV": 1.58, "interband_onset_eV": null, "width_of_clear_window_above_plasmon_eV": 0.0, "reflectance_percent": {"450 nm": 35, "550 nm": 51, "633 nm": 52, "650 nm": 50}, "permittivity_at_633_nm": {"ε1": -2.1, "ε2": 14}, "dip_in_reflectance": {"wavelength_nm": 410, "reflectance_percent": 18}, "interband_ε2": {"0.5 eV": 2.1, "0.75 eV": 7.8, "1 eV": 26, "1.25 eV": 4.0, "1.5 eV": 1.8, "2 eV": 11, "3 eV": 3.5, "5 eV": 6.4}, "plasmonic_quality_−ε1/ε2_at_633_nm": 0.15, "colour_CIELAB": {"L*": 77, "a*": -5, "b*": 18, "C*": 18}, "sunlight_absorbed_by_an_opaque_piece_percent": 51, "daylight_through_a_10_nm_film_percent": 42, "width_of_hyperbolic_range_eV": 0.46, "absorption_of_a_small_sphere_in_water_um2_per_um3": {"400 to 700 nm": 29, "700 to 1350 nm": 8.0}, "mean_interband_ε2_from_800_to_2500_nm": 9.2}, "structure": {"cell": {"a": 4.577, "c": 4.903}, "sites": [["Ba", "1a", 0, 0, 0], ["Pd", "1d", "1/3", "2/3", 0.5], ["Sb", "1f", "2/3", "1/3", 0.5]], "relaxed_in": "r²SCAN+rVV10", "starting_structure": "a calculated one, made by putting other elements into a structure from the Materials Project or the Crystallography Open Database and relaxing it with the learned potential PET-OMat"}, "ground_state": {"method": "r²SCAN+rVV10", "program": "dft", "energy_above_hull_meV_per_atom": 0, "magnetic_order": "none"}, "notes_on_the_results": {"notes": ["A reflectance is a flat surface's at normal incidence, and the colour is that of its mirror reflection in daylight. They and ε are means over polarisations. The film is free-standing, and the sunlight is AM1.5G. The sphere is far smaller than the wavelength, and a value for a range is a mean over photon energy. The dip is the lowest clear local minimum from 390 to 750 nm, and its place is only rough.", "The crystal is so anisotropic that the film is calculated from the whole tensor of ε, and not from its mean. The film's value is the daylight that passes through flat grains which are much wider than the wavelength, averaged over all their orientations, for unpolarised light that falls face on. A single crystal 10 nm thick would pass 39 to 48%, depending on its orientation. A film whose grains are far smaller than its thickness would pass 43%, by Bruggeman's effective medium. We haven't tested either model of the grains against a measured film, and grains of a size between them can give a value outside both.", "The free electrons' plasma energy is 4.19 eV (5.0 across c and 1.5 along c). The plasmon is given for light polarised across c, where the crystal conducts best. With the transitions between bands, the lowest plasmon lies at 1.58 eV, where that polarisation's ε₁ rises through zero and ε₂, with the free electrons' part, is 3.4. With such a loss a zero counts only if its width is under a fifth of its energy, and this one's width is 0.11 eV, which depends on the assumed damping. By axis, the lowest plasmons are: 1.58 eV across c and none under 8 eV (a zero at 0.45 eV is too damped) along c.", "Up to 8 eV, the mean ε₂ of the transitions between bands has local peaks of 27 at 1.0 eV, 16 at 1.9 eV, 7.3 at 3.8 eV and 5.1 at 7.3 eV. For light polarised across c, the ε₂ of the transitions between bands is already over 1 at 0.3 eV, the lowest energy that is looked at, so no onset is given. It is over 1 at the plasmon, so no clear window, in which it would stay under 1, opens there.", "At 633 nm, by axis, ε is −7.7 + 16i across c and 9.2 + 8.1i along c. Depending on the polarisation, it reflects 62% across c and 34% along c, a contrast of 28 points.", "Between 0.5 and 5 eV, a small sphere of it in water absorbs with its most prominent peak at 2.65 eV, where its cross-section for each volume is 58 μm² per μm³ and ε is −2.2 + 3.1i for the polarisation that absorbs most. The sphere's plasmon needs ε₁ near −3.5 and a small ε₂.", "From 1.07 eV to 1.53 eV the crystal is hyperbolic: ε₁ is negative for one polarisation and positive for another, and in both larger in size than ε₂. The loss matters least at 1.28 eV, where ε is −16 + 6.1i across c and 10 + 0.75i along c. Its lower end is set by the negative ε₁, and just beyond it ε is −30 + 31i across c. Its upper end is set by the negative ε₁, and just beyond it ε is −2.6 + 3.0i across c."]}, "run_times": {"this_property": ["r²SCAN+rVV10 single point with independent-particle optics (3 atoms, 900 k-points, 35 empty bands, k·p interpolation between the k-points): 4.8 min on 4 vCPUs (AMD EPYC)."]}}